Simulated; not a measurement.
{"formula": "CuF3", "space_group": "C2/m", "property": "magnetic ground state among collinear orders", "method": {"name": "r²SCAN+rVV10", "program": "dft", "known_error": "On insulators without a U in our tests, it told rightly whether a magnet has a net moment or is an antiferromagnet in 124 of 135, missed measured ordered moments by 0.4 μB on average, and gave an order to 9 of 22 that really have none. Its competing phases and elements may have used any of our builds. Put on one zero, their energies agreed within 0.13 meV per atom in nine of ten, but about one magnetic run in fifty ended in another state."}, "notes": ["The moments are spins alone, and a site's is that within a sphere whose radius is about 0.4 of its atom's shortest bond.", "A label such as F1 counts that element's sites, in the structure's order.", "Without a U, the gap in r²SCAN+rVV10 of a compound with moments on an open d shell can be several times too narrow."], "caution": "Some of these results are doubtful; see the notes after them.", "structure": {"cell": {"a": 4.987, "b": 8.623, "c": 4.683, "beta": 110.46}, "sites": [["Cu", "4g", 0, 0.1665, 0], ["F", "4i", 0.2151, 0, 0.2333], ["F", "8j", 0.2444, 0.1796, 0.769]], "relaxed_in": "r²SCAN+rVV10", "starting_structure": "a calculated one from the Alexandria database"}, "values": {"magnetic_order": "antiferromagnetic", "kind_of_order_is_decided_in_this_method": true, "net_moment_μB_per_formula_unit": 0.0, "site_moments_μB": {"Cu": [1.2, -1.2], "F1": [0.27, -0.27], "F2": [0.26, -0.26]}, "list_of_orders": [{"order": "the ground state's order (spins opposed in none of the Cu–Cu pairs at 2.88 Å, all at 4.69 Å and all at 4.70 Å)", "energy_meV_per_magnetic_atom": -1.4}, {"order": "spins opposed in none of the Cu–Cu pairs at 2.88 Å, half at 4.69 Å and half at 4.70 Å", "energy_meV_per_magnetic_atom": -0.7}, {"order": "parallel spins", "energy_meV_per_magnetic_atom": 0}, {"order": "spins opposed in 1/3 of the Cu–Cu pairs at 2.88 Å, none at 4.69 Å and half at 4.70 Å", "energy_meV_per_magnetic_atom": 11.6}, {"order": "spins opposed in all of the Cu–Cu pairs at 2.88 Å, none at 4.69 Å and all at 4.70 Å", "energy_meV_per_magnetic_atom": 37}]}, "ground_state": {"method": "r²SCAN+rVV10", "program": "dft", "energy_above_hull_meV_per_atom": 59}, "notes_on_the_results": {"notes": ["By their coarse meshes of k-points, the list's energies can be several meV off.", "The crystal lies 59 meV per atom above another structure of this formula, one from our own calculations in space group R-3c.", "Spins are parallel out to 2.88 Å, and opposed in all of the Cu–Cu pairs at 4.69 Å and in none at 4.98 Å. The spins form alternating (001) layers, 4.4 Å apart.", "This is the lowest state found from 14 collinear starts. The list's distances and energies, per Cu, are from rougher runs with fewer k-points, on the structure relaxed from parallel spins. With the two compared states relaxed and with the full k-points, this state lies 1.4 meV per Cu below parallel spins. The list leaves out further states, from +12.0 up."]}}